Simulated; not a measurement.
{"formula": "Ti2Ru3Sb2", "space_group": "R3m", "property": "effective masses", "method": {"name": "r²SCAN without spin–orbit coupling or phonons, as the bare bands' conductivity masses, averaged over each edge's carriers at 300 K", "program": "The DFT code and BoltzTraP2 26.3.1", "known_error": "We have no test on the edges of a gap that may lie between d levels, whose masses depend strongly on the functional."}, "notes": ["A carrier's mass is the harmonic mean over directions.", "The distance to the next band is the least at one k-point, among the states within 0.1 eV of the edge.", "Coordinates of k are in the reciprocal axes of the conventional cell."], "caution": "Some of these results are doubtful; see the notes after them.", "values": {"electron_mass_mₑ": 0.79, "electron_masses_by_direction_mₑ": {"in the ab plane": 0.9, "along c": 0.64}, "electron_density_of_states_mass_mₑ": 1.6, "effective_density_of_conduction_states_at_300_K_per_cm3": 5.1e+19, "conduction_bottom_at": "zone-boundary point k = (0, 0.5, 1)", "distance_to_the_next_conduction_band_eV": 0.36, "hole_mass_mₑ": 0.59, "hole_masses_by_direction_mₑ": {"in the ab plane": 0.8, "along c": 0.39}, "hole_density_of_states_mass_mₑ": 0.88, "effective_density_of_valence_states_at_300_K_per_cm3": 2.1e+19, "valence_top_at": "Γ", "distance_to_the_next_valence_band_eV": 0.0}, "structure": {"cell": {"a": 4.375, "c": 21.272}, "sites": [["Ti", "3a", 0, 0, 0], ["Ti", "3a", 0, 0, 0.4925], ["Ru", "3a", 0, 0, 0.1241], ["Ru", "3a", 0, 0, 0.6186], ["Ru", "3a", 0, 0, 0.8724], ["Sb", "3a", 0, 0, 0.2528], ["Sb", "3a", 0, 0, 0.7426]], "relaxed_in": "r²SCAN", "starting_structure": "a calculated one from the Open Quantum Materials Database"}, "ground_state": {"method": "r²SCAN", "program": "dft", "energy_above_hull_meV_per_atom": 0, "magnetic_order": "none"}, "notes_on_the_results": {"notes": ["The gap of these bands, 0.55 eV, is well under HSE06's with spin–orbit coupling, 1.10, but HSE06 can overstate the gaps of such compounds, so either may be the nearer.", "The remaining notes are on the crystal's structure and ground state.", "Without spin–orbit coupling, a narrow gap in r²SCAN of a compound of Sb, Te, Hg or Tl can be too wide as well as too narrow."]}, "run_times": {"this_property": ["r²SCAN single point with band energies, 3 runs (7 atoms, 196 k-points): from 14 s (bands at 58 k-points) to 34 s (bands at 250 k-points) on 4 vCPUs (AMD EPYC), summing to 62 s.", "r²SCAN single point with band energies, 3 runs (7 atoms, 196 k-points): from 12 s (bands at 320 k-points) to 21 s (bands at 286 k-points) on 16 vCPUs (AMD EPYC), summing to 49 s.", "BoltzTraP2, band interpolation and Boltzmann transport (7 atoms, 6 bands, 761 irreducible k-points): 42 s on 4 vCPUs (AMD EPYC).", "Together these used 20 vCPU-minutes."]}}